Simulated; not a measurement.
{"reaction": "[ZrF₂(H₂O)₆]²⁺ + F⁻ ⇌ [ZrF₃(H₂O)₅]⁺ + H₂O", "what": "Binding of F⁻, to give Zr(IV) with 3 × fluoride, at a net charge of +1", "ligand": {"name": "fluoride", "as_a_neutral_molecule": "HF", "SMILES_without_its_movable_protons,_and_with_its_donors_numbered": "[F-:1]"}, "about": "An equilibrium in water at 25 °C and infinite dilution, of the sort that decides what wet etches, cleans and polishes dissolve and keep in solution. A complex here has one central atom, and is given in its lowest form found, with whatever number of bound waters that has. Ions and ligands are crossed to fill series, so many of these species would really precipitate, polymerise or react further, or form too slowly to be seen, and none of that is considered.", "series": ["Binding of F⁻, to give M(IV) with 3 × fluoride, at a net charge of +1", "Binding of L, with a charge of −1, to give Zr(IV) with 3 × L, at a net charge of +1", "Binding of F⁻, to give Zr(IV) with n × fluoride, at a net charge of +4 − n"], "method": {"solvent": "There are two models of the water, both inside a continuum. The fuller one gives each solute 12 explicit outer waters, beyond any that are bound to its centre. The other has no outer waters. The continuum has no hydrogen bonds, and hydrates small or highly charged ions too weakly, so without outer waters a reaction that neutralises charge is often too favourable by many powers of ten.", "structures": "The learned potential OrbMol-v2, with a cheap continuum and corrections from DFT, searched the number of bound waters, the donors, the protons' places, the shape and the conformation. The lowest forms were then relaxed in B3LYP-D4 by PySCF, in C-PCM water with SMD's radii, with def2-SVP on H to F, def2-TZVP on heavier atoms (less the main groups' f functions), and diffuse functions on N, chalcogens and halogens. They were ranked by their free energy in ωB97M-V, the main method, less 8 kJ/mol for each bound water, which is our estimate of its gain from outer waters. The lowest was given outer waters, as were any close second and any likely form with one or two more bound waters, which may last only among outer ones. The lowest of those was then taken, by that method and the potential's vibrations, or by DFT's own where those were in doubt. It's used in every method. The model with no outer waters uses the form from which that cluster was begun, which needn't be its own lowest. Except under its clusters, a species is described below as it is with no outer waters.", "outer_waters": "The learned potential searched about 250 arrangements of the outer waters on that form, and B3LYP-D4 relaxed the whole of the likeliest cluster in which the solute keeps its protons and ligands. Its vibrations are from one-sided differences of DFT's forces, less the potential's estimate of their anharmonic error. A solute X has the chemical potential of X(H₂O)₁₂, less that of (H₂O)₁₂ at a twelfth of the liquid's concentration. One minimum so stands for the liquid's many arrangements. Bound waters may come off as it relaxes, which leaves more than 12 outer ones, and those further ones are subtracted at water's own chemical potential. The solute's conformation isn't searched again among the waters, so it may keep an inner hydrogen bond that they would really open. A free ligand, or an ion with only water's ligands, usually has the mean of two or three independent searches. Any CCSD(T) value with outer waters is ωB97M-V's, plus what CCSD(T) changes in the reaction without them, in which each proton is for this counted as H₃O⁺ less H₂O. There is none if a species has another form among the waters.", "free_energies": "All methods share the terms for nuclear motion: a rigid rotor with B3LYP-D4's unscaled harmonic vibrations, from differences of its forces, with Grimme's free-rotor entropy for modes under about 100 cm⁻¹. Small imaginary wavenumbers, which waters' nearly free turns often give, count as real. The terms include the spin's multiplicity and the symmetry number, which for a complex and its clusters is that of its donors on the nearest ideal polyhedron, halved if it's chiral and its ligand isn't. A linear complex has the whole molecule's, if that is larger. Other forms, conformers and orbital degeneracy aren't counted. Solutes are at 1 mol/L, and water is the pure liquid.", "stand_ins": "So it searched again, with a closed-shell element standing in for the centre, for the outer waters of [ZrF₂(H₂O)₆]²⁺, and for the outer waters of [ZrF₃(H₂O)₅]⁺. DFT relaxed both results with the real element, and the second was taken if it was clearly lower or a new form.", "energies": "Final energies are single points by PySCF, in the def2-TZVPD basis with density fitting, in SMD's continuum of water at 25 °C, with SMD18's radii for Br and I and at least 2 Å for each metal. Elements past Kr have def2's scalar-relativistic core potentials, and there is no other relativity, no spin–orbit coupling and no counterpoise correction. The second continuum is C-PCM, with 1.2 times the van der Waals radii (1.32 Å for H, and at least 2.4 Å for metals) and no surface tensions. The values in a vacuum are on the same structures. There most ions with two or more negative charges don't bind their last electrons, which only the basis holds in. CCSD(T) is a composite estimate of its basis limit in a vacuum, with ωB97M-V's solvation energy added: Hartree–Fock in quadruple zeta, MP2's correlation extrapolated from triple and quadruple zeta (both by PySCF), and Psi4's DLPNO-CCSD(T) less its local MP2 in triple zeta, with its normal cut-offs, but for a tight one on pairs and looser ones on triples. The bases are jun-cc-pV(n+d)Z for H, B to F and Al to Cl, cc-pwCVnZ for the d block, and aug-cc-pwCVnZ less its highest diffuse shell for the heavier p block, with core potentials from Cu on. The d block's outer cores and the heavier p block's d shells are correlated, and other cores are frozen. On 14 small reactions of ours, the local approximation was 0.014 eV (0.6% of their mean size) from canonical CCSD(T) on average, and at most 0.04 eV (3%), and bound every complex a little too weakly. ", "water": "With outer waters, a water molecule's chemical potential is the step from (H₂O)₁₂ to (H₂O)₁₃, by the means of about 16 searches of each. Without them, it's that of one molecule in the continuum, at 55.34 mol/L.", "properties": "Charges, spins and Wiberg's bond orders are of ωB97M-V's orbitals in SMD, in intrinsic atomic orbitals that are built on the free atoms' Hartree–Fock orbitals. The frontier levels are that calculation's too, where the lowest empty one is often a diffuse state, and the dipole is about the centre of mass.", "tests": "Of 464 species that were searched again with twice the starts, 13 came out over 14 kJ/mol lower with outer waters, which is 2.5 powers of ten in a constant, and 13 as much higher. The largest fall was 25 kJ/mol. Of 925 searches of outer waters on ions that had several, 1 ended over 25 kJ/mol above their middle one, or the lower of two. Such a stray is left out, but wouldn't be noticed in a complex with a ligand, which nearly always has only one. In 189 reactions with no outer waters, ωB97M-V/def2-QZVPPD was 2.9 kJ/mol from the main method on average (4.2% of their free energies' mean size). In 189 reactions with no outer waters, ωB97M-V by Psi4 was 0.9 kJ/mol from the main method on average (1.3% of their free energies' mean size).", "runs": "The runs below include those on rival forms, whose warnings needn't apply to the forms that are used."}, "results": [{"model": "with 12 outer waters", "equation": "[ZrF₂(H₂O)₆]²⁺ + F⁻ ⇌ [ZrF₃(H₂O)₅]⁺ + H₂O", "known_error": "Against 553 binding constants that were measured, or follow from measured constants, ωB97M-V's values with 12 outer waters were 2.5 powers of ten off on average (50% of their mean size), with a mean error of +1.8. The other methods' average misses were: PBE0-D3(BJ) 3.3, r²SCAN-D4 2.9, CCSD(T) 2.5 (on 131). Between like-charged cases that differ only in the ion or the ligand, the 2741 changes were off by 67% of their measured mean size, and 92% of the 1754 of a power of ten or more had the right sign. Within one oxidation state, the 2708 changes were off by 67% of their measured mean size, and 92% of the 1736 of a power of ten or more had the right sign. The check of ωB97M-V, whose marks were 2 powers of ten, 50% and 85%, was missed. For the 270 with a ligand that we class, like this one, as binding by one donor, the mean error was +0.3, with a standard deviation of 1.9. For the 137 with this case's charges, the mean error was +1.3, with a standard deviation of 2.0. For the 8 with this ion, the mean error was −1.1, with a standard deviation of 2.5. For the 44 with this ligand, the mean error was +0.1, with a standard deviation of 1.5.", "scatter": "Independent searches of one solute's outer waters scatter by about 6 kJ/mol, which here is a standard deviation of about 1.5 in the value.", "log₁₀ K of binding": {"ωB97M-V": 3.0, "PBE0-D3(BJ)": 2.1, "r²SCAN-D4": 2.4, "CCSD(T)": 4.6}, "agreement": "The 4 methods agree in sign, and span 2.5, or 83% of ωB97M-V's value. They share the structures and the model of the water, whose errors aren't in that spread."}, {"model": "with no outer waters", "equation": "[ZrF₂(H₂O)₆]²⁺ + F⁻ ⇌ [ZrF₃(H₂O)₅]⁺ + H₂O", "known_error": "Against 553 binding constants that were measured, or follow from measured constants, ωB97M-V's values with no outer waters were 9.3 powers of ten off on average (185% of their mean size), with a mean error of +9.3. The other methods' average misses were: PBE0-D3(BJ) 10.0, r²SCAN-D4 10.1, LC-ωPBE-D3(BJ) 10.4, CCSD(T) 9.1 (on 188). Between like-charged cases that differ only in the ion or the ligand, the 2741 changes were off by 121% of their measured mean size, and 93% of the 1754 of a power of ten or more had the right sign. Within one oxidation state, the 2708 changes were off by 120% of their measured mean size, and 93% of the 1736 of a power of ten or more had the right sign. The check of ωB97M-V, whose marks were 2 powers of ten, 50% and 85%, was missed. For the 270 with a ligand that we class, like this one, as binding by one donor, the mean error was +6.9, with a standard deviation of 5.1. For the 137 with this case's charges, the mean error was +7.7, with a standard deviation of 4.2. For the 8 with this ion, the mean error was +14.1, with a standard deviation of 4.7. For the 44 with this ligand, the mean error was +14.4, with a standard deviation of 3.7.", "log₁₀ K of binding": {"ωB97M-V": 21.5, "PBE0-D3(BJ)": 21.7, "r²SCAN-D4": 23.0, "LC-ωPBE-D3(BJ)": 20.7, "CCSD(T)": 23.1}, "agreement": "The 5 methods agree in sign, and span 2.4, or 11% of ωB97M-V's value. They share the structures and the model of the water, whose errors aren't in that spread.", "in_another_continuum": {"ωB97M-V in C-PCM": 25.1}}], "free_energy's_parts_kJ_per_mol": {"ωB97M-V energy in a vacuum": -988.5, "ωB97M-V SMD solvation": 873.1, "B3LYP-D4 nuclear motion, with spin and symmetry": -7.4, "total with no outer waters": -122.8, "ωB97M-V change to the model with outer waters": 105.6, "total with 12 outer waters": -17.2}, "species": [{"species": "[ZrF₂(H₂O)₆]²⁺", "spin": "singlet", "coordination_number": 8, "shape": "dodecahedral", "bonds_to_the_centre": [{"donor": "F", "B3LYP-D4_lengths_Å": [1.966, 1.966], "ωB97M-V_bond_orders": [0.73, 0.73]}, {"donor": "H₂O", "B3LYP-D4_lengths_Å": [2.266, 2.268, 2.296, 2.298, 2.336, 2.339], "ωB97M-V_bond_orders": [0.36, 0.36, 0.35, 0.35, 0.31, 0.3]}], "ωB97M-V_charges_e": {"Zr": 1.87, "F, on average": -0.54, "H₂O, on average": 0.2}, "most_positive_proton": {"on": "O", "ωB97M-V_charge_e": 0.447, "B3LYP-D4_bond_length_Å": 0.972}, "ωB97M-V_levels_eV": {"highest filled": -12.771, "lowest empty": 0.321}, "ωB97M-V_dipole_D": 18.54, "ωB97M-V_SMD_solvation_energy_kJ_per_mol": -1027.3, "CCSD_T1_diagnostic": 0.0147, "B3LYP-D4_zero_point_energy_kJ_per_mol": 404.5, "symmetry_number": 1.0, "searched": {"relaxations by the learned potential": 264, "constitutions ranked by DFT": 18, "forms that DFT began to relax": 6}, "other_forms": [{"form": "[ZrF₂(H₂O)₅]²⁺", "spin": "singlet", "shape": "capped trigonal prismatic", "donors": {"F": 2, "H₂O": 5}, "free_energy_above_it_with_no_outer_waters_kJ_per_mol": {"ωB97M-V": 5.1, "PBE0-D3(BJ)": -1.6, "r²SCAN-D4": 5.2, "LC-ωPBE-D3(BJ)": -1.4}}], "its_clusters_with_outer_waters": [{"hydrogen_bonds_given_to_the_outer_waters": 10, "hydrogen_bonds_taken_from_them": 2, "ωB97M-V_charge_on_them_e": 0.69, "B3LYP-D4_bonds_to_the_centre_Å": {"F": [2.016, 2.016], "H₂O": [2.229, 2.231, 2.246, 2.284, 2.313, 2.32]}, "ωB97M-V_chemical_potential_less_that_with_no_outer_waters_kJ_per_mol": -61.3}]}, {"species": "F⁻", "spin": "singlet", "ωB97M-V_most_negative_donor's_charge_e": -1.0, "ωB97M-V_levels_eV": {"highest filled": -10.196, "lowest empty": 3.901}, "ωB97M-V_dipole_D": 0.0, "ωB97M-V_SMD_solvation_energy_kJ_per_mol": -358.7, "CCSD_T1_diagnostic": 0.0207, "B3LYP-D4_zero_point_energy_kJ_per_mol": 0.0, "symmetry_number": 1, "its_clusters_with_outer_waters": [{"hydrogen_bonds_given_to_the_outer_waters": 0, "hydrogen_bonds_taken_from_them": 5, "ωB97M-V_charge_on_them_e": -0.36, "ωB97M-V_chemical_potential_less_that_with_no_outer_waters_kJ_per_mol": -73.5}, {"hydrogen_bonds_given_to_the_outer_waters": 0, "hydrogen_bonds_taken_from_them": 4, "ωB97M-V_charge_on_them_e": -0.35, "ωB97M-V_chemical_potential_less_that_with_no_outer_waters_kJ_per_mol": -68.4}, {"hydrogen_bonds_given_to_the_outer_waters": 0, "hydrogen_bonds_taken_from_them": 4, "ωB97M-V_charge_on_them_e": -0.33, "ωB97M-V_chemical_potential_less_that_with_no_outer_waters_kJ_per_mol": -70.5}]}, {"species": "[ZrF₃(H₂O)₅]⁺", "spin": "singlet", "coordination_number": 8, "shape": "distorted square antiprismatic", "bonds_to_the_centre": [{"donor": "F", "B3LYP-D4_lengths_Å": [1.981, 1.984, 1.996], "ωB97M-V_bond_orders": [0.69, 0.69, 0.67]}, {"donor": "H₂O", "B3LYP-D4_lengths_Å": [2.309, 2.334, 2.342, 2.404, 2.426], "ωB97M-V_bond_orders": [0.31, 0.3, 0.3, 0.27, 0.25]}], "ωB97M-V_charges_e": {"Zr": 1.86, "F, on average": -0.57, "H₂O, on average": 0.17}, "most_positive_proton": {"on": "O", "ωB97M-V_charge_e": 0.441, "B3LYP-D4_bond_length_Å": 0.972}, "ωB97M-V_levels_eV": {"highest filled": -12.188, "lowest empty": 0.433}, "ωB97M-V_dipole_D": 20.66, "ωB97M-V_SMD_solvation_energy_kJ_per_mol": -482.0, "CCSD_T1_diagnostic": 0.0152, "B3LYP-D4_zero_point_energy_kJ_per_mol": 341.3, "symmetry_number": 1, "searched": {"relaxations by the learned potential": 352, "constitutions ranked by DFT": 19, "forms that DFT began to relax": 9}, "other_forms": [{"form": "[ZrF₃(H₂O)₄]⁺", "spin": "singlet", "shape": "capped trigonal prismatic", "donors": {"F": 3, "H₂O": 4}, "free_energy_above_it_with_no_outer_waters_kJ_per_mol": {"ωB97M-V": -7.9, "PBE0-D3(BJ)": -15.0, "r²SCAN-D4": -7.5, "LC-ωPBE-D3(BJ)": -14.9}}, {"form": "[ZrF₃(H₂O)₃]⁺", "spin": "singlet", "shape": "octahedral", "donors": {"F": 3, "H₂O": 3}, "free_energy_above_it_with_no_outer_waters_kJ_per_mol": {"ωB97M-V": -10.3, "PBE0-D3(BJ)": -21.9, "r²SCAN-D4": -6.5, "LC-ωPBE-D3(BJ)": -23.7}}], "B3LYP-D4_harmonic_wavenumbers_cm⁻¹": "80i 55 81 106 128 152 158 178 186 192 203 209 214 221 231 234 248 266 274 284 290 292 320 360 394 408 448 450 484 506 559 561 572 631 650 666 1574 1576 1577 1598 1600 3738 3746 3747 3748 3751 3818 3820 3823 3825 3829", "B3LYP-D4_atoms_Å": "Zr 0.000 0.000 0.000; F 0.875 -1.766 0.199; F 0.640 0.064 -1.889; F -1.606 -0.769 -0.875; O 0.715 0.855 2.022; O -1.841 1.251 0.728; O 2.372 0.508 0.023; O -1.068 -1.208 1.784; O 0.241 2.262 -0.523; H 1.273 1.650 2.022; H 0.084 0.957 2.754; H -2.674 0.762 0.827; H -1.769 1.830 1.505; H 2.900 0.045 0.694; H 2.767 0.267 -0.830; H -0.480 -1.803 2.276; H -1.596 -0.739 2.450; H 1.091 2.519 -0.919; H 0.056 2.925 0.163", "forms_compared_with_outer_waters": {"about": "Each is from its own search, and as DFT left it. Their free energies are by ωB97M-V and the learned potential's vibrations, and are unsure by about 10 kJ/mol. ", "forms": [{"form": "[ZrF₃(H₂O)₅]⁺", "spin": "singlet", "shape": "square antiprismatic", "donors": {"F": 3, "H₂O": 5}, "free_energy_kJ_per_mol": 0}, {"form": "[ZrF₃(H₂O)₄]⁺", "spin": "singlet", "shape": "capped trigonal prismatic", "donors": {"F": 3, "H₂O": 4}, "free_energy_kJ_per_mol": 13}]}, "its_clusters_with_outer_waters": [{"hydrogen_bonds_given_to_the_outer_waters": 10, "hydrogen_bonds_taken_from_them": 3, "ωB97M-V_charge_on_them_e": 0.53, "B3LYP-D4_bonds_to_the_centre_Å": {"F": [2.032, 2.039, 2.053], "H₂O": [2.277, 2.295, 2.309, 2.316, 2.322]}, "ωB97M-V_chemical_potential_less_that_with_no_outer_waters_kJ_per_mol": -35.5}], "the_first_cluster's_B3LYP-D4_atoms_Å": "Zr 0.000 0.000 0.000; F 0.639 -1.936 0.060; F 0.872 -0.075 -1.857; F -1.529 -0.730 -1.122; O 0.497 1.006 2.002; O -1.855 1.314 0.403; O 2.276 0.138 0.438; O -1.177 -1.105 1.661; O 0.410 2.146 -0.642; H 1.198 1.702 1.955; H -0.252 1.400 2.513; H -2.752 0.883 0.387; H -1.847 1.849 1.225; H 2.577 -0.386 1.231; H 2.893 -0.036 -0.300; H -0.599 -1.588 2.303; H -1.893 -0.685 2.193; H 1.350 2.375 -0.850; H 0.097 2.883 -0.056; O -6.437 1.711 -0.346; H -7.093 1.918 0.339; H -6.154 2.577 -0.680; O 3.470 0.346 -2.052; H 2.532 0.123 -2.255; H 4.020 -0.122 -2.697; O -0.093 4.220 1.051; H 0.783 4.028 1.452; H 0.018 5.071 0.600; O -4.319 0.216 0.588; H -5.085 0.743 0.257; H -4.306 -0.634 0.087; O -1.723 2.116 3.043; H -1.823 2.863 3.650; H -2.381 1.427 3.300; O 2.313 3.063 1.772; H 3.022 3.222 2.412; H 2.744 2.986 0.892; O 2.965 -1.259 2.620; H 3.253 -0.662 3.328; H 2.127 -1.664 2.951; O 0.787 -4.292 1.298; H -0.001 -4.825 1.111; H 0.698 -3.492 0.729; O 0.559 -2.461 3.281; H 0.327 -2.744 4.178; H 0.617 -3.283 2.731; O -3.317 -0.049 3.061; H -3.872 0.027 2.243; H -3.801 -0.616 3.680; O 3.047 2.821 -0.932; H 3.390 2.027 -1.403; H 3.269 3.582 -1.489; O -3.778 -2.117 -0.739; H -4.212 -2.273 -1.591; H -2.914 -1.698 -0.961"}], "run_times": ["a search by a learned potential (OrbMol-v2, with a cheap continuum), with single points by B3LYP-D4 in C-PCM water in PySCF, 3 runs (3 to 24 atoms): 18 to 245 s each on 8 vCPUs (AMD EPYC, Intel Xeon).", "relaxation of the likeliest forms by B3LYP-D4 in C-PCM water, in PySCF, 3 runs (19 to 24 atoms): 156 to 489 s each on 8 vCPUs (AMD EPYC).", "a search by a learned potential (OrbMol-v2, with a cheap continuum), with single points and forces by B3LYP-D4 in C-PCM water in PySCF, 2 runs (22 to 24 atoms): 327 to 348 s each on 8 vCPUs (Intel Xeon).", "relaxation of the likeliest forms by B3LYP-D4 in C-PCM water, in PySCF (3 atoms): 17 s on 4 vCPUs (AMD EPYC).", "vibrations by B3LYP-D4 in C-PCM water, in PySCF (3 atoms): 5 s on 4 vCPUs (AMD EPYC).", "def2-TZVPD single points in PySCF, in four functionals in SMD water, and in ωB97M-V also in C-PCM and a vacuum, 10 runs (1 to 24 atoms): 8 to 648 s each on 4 vCPUs (AMD EPYC, Intel Xeon).", "vibrations by B3LYP-D4 in C-PCM water, in PySCF, 5 runs (13 to 21 atoms): 129 to 517 s each on 16 vCPUs (AMD EPYC, Intel Xeon).", "a search of outer waters by a learned potential (OrbMol-v2, with a cheap continuum), 6 runs (37 to 57 atoms): 409 to 1,632 s each on 32 vCPUs (AMD EPYC).", "relaxation with outer waters by B3LYP-D4 in C-PCM water, in PySCF, 9 runs (37 to 57 atoms): 219 to 1,212 s each on 16 vCPUs (AMD EPYC).", "a search of outer waters by a learned potential (OrbMol-v2, with a cheap continuum), with a closed-shell stand-in for the centre, 3 runs (52 to 57 atoms): 945 to 2,034 s each on 32 vCPUs (AMD EPYC, Intel Xeon).", "vibrations with outer waters by B3LYP-D4 in C-PCM water, in PySCF, 8 runs (37 to 57 atoms): 590 to 2,857 s each on 32 vCPUs (AMD EPYC, Intel Xeon).", "def2-TZVPD single points in PySCF, in three functionals in SMD water, 2 runs (55 to 57 atoms): 875 to 959 s each on 32 vCPUs (AMD EPYC).", "single point by B3LYP-D4 in C-PCM water, in PySCF (1 atoms): 10 s on 4 vCPUs (AMD EPYC).", "def2-TZVPD single points in PySCF, in three functionals in SMD water, 3 runs (37 atoms): 510 to 528 s each on 8 vCPUs (AMD EPYC).", "def2-TZVPD single points in PySCF, in three functionals in SMD water (52 atoms): 1,256 s on 16 vCPUs (AMD EPYC)."]}